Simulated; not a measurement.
{"formula": "Ca4CoO6", "space_group": "R-3c", "property": "a calculation that gave no result", "of": {"calculation": "a slab", "settings": {"faces": 3, "most_electrons": 3000, "hybrid_electrons": 1650, "states": true, "thickness": 12, "hybrid": true}, "face": "(0 2 -2 1)", "cut": "1 of 2"}, "method": {"name": "a slab, for the crystal as relaxed in r²SCAN+U (U = 2.3 eV on Co)", "program": "dft"}, "notes": ["The remaining notes are on the crystal's structure and ground state.", "In our tests on oxides, the gap in r²SCAN with a U missed measured ones by 0.5 eV on average, and was about as often too wide as too narrow.", "r²SCAN+U can choose the wrong magnetic order, or give one to a crystal that really has none."], "structure": {"cell": {"a": 9.114, "c": 11.065}, "sites": [["Ca", "6a", 0, 0, 0.25], ["Ca", "18e", 0.369, 0, 0.25], ["Co", "6b", 0, 0, 0], ["O", "36f", 0.0293, 0.1846, 0.4003]], "relaxed_in": "r²SCAN+U (U = 2.3 eV on Co)", "starting_structure": "a calculated one from the Alexandria database"}, "ground_state": {"method": "r²SCAN+U", "program": "dft", "energy_above_hull_meV_per_atom": 20, "magnetic_order": "antiferromagnetic"}, "notes_on_the_results": {"notes": ["The slab of (0 2 -2 1) gave no values. A run needed more time or memory than it was given."]}, "run_times": {"this_calculation": ["The learned potential PET-OMat, first guess at the structure, which DFT may not use (22 atoms): 14 s on 4 vCPUs (AMD EPYC).", "The learned potential PET-OMat, screening and relaxations of candidate slabs, 4 runs: from 48 s (at most 96 atoms, 1 face) to 3.6 min (at most 96 atoms, 10 faces) on 16 vCPUs, summing to 9.8 min.", "r²SCAN+U relaxation in a fixed cell, 11 runs (spin-polarised): from 43 s (22 atoms, 63 k-points, 5 steps) to 7.4 min (66 atoms, 4 k-points, cell with vacuum, 7 steps) on 16 vCPUs, summing to 35 min.", "r²SCAN+U single point, 16 runs (spin-polarised): from 15 s (22 atoms, 63 k-points) to 14 min (110 atoms, 9 k-points, cell with vacuum) on 16 vCPUs, summing to 68 min.", "r²SCAN+U single point with band energies, 4 runs (spin-polarised): from 12 s (22 atoms, 32 k-points, bands at 1 k-point) to 23 min (110 atoms, 12 k-points, bands at 17 k-points, cell with vacuum) on 16 vCPUs, summing to 38 min.", "HSE06 single point with band energies (22 atoms, 32 k-points, bands at 2 k-points, spin-polarised): 92 s on 16 vCPUs (AMD EPYC).", "HSE06 single point, with its SCF unconverged (66 atoms, 4 k-points, spin-polarised, cell with vacuum): 12 min on 16 vCPUs (AMD EPYC).", "HSE06 single point (66 atoms, 4 k-points, spin-polarised, cell with vacuum): 1.9 h on 16 vCPUs (AMD EPYC).", "r²SCAN+U relaxation in a fixed cell, with its SCF unconverged (88 atoms, 6 k-points, spin-polarised, cell with vacuum): 22 min on 16 vCPUs (Intel Xeon).", "r²SCAN+U relaxation in a fixed cell, unfinished (88 atoms, 6 k-points, spin-polarised, cell with vacuum): 5.0 h on 32 vCPUs (Intel Xeon).", "r²SCAN+U single point, with its SCF unconverged, 2 runs (110 atoms, 36 k-points, spin-polarised, cell with vacuum): 2.5 to 4.5 h each on 32 vCPUs (Intel Xeon).", "r²SCAN+U single point, out of memory (110 atoms, 36 k-points, spin-polarised, cell with vacuum): 25 s on 32 vCPUs (Intel Xeon).", "Together these used 465 vCPU-hours."]}}